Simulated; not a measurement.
{"formula": "CoInO3", "space_group": "Pnma", "property": "effective masses", "method": {"name": "r²SCAN+U without spin–orbit coupling or phonons, as the bare bands' conductivity masses, averaged over each edge's carriers at 300 K", "program": "The DFT code and BoltzTraP2 26.3.1", "known_error": "We have no test on the edges of a gap that may lie between d levels, whose masses depend strongly on the functional and the U."}, "notes": ["A carrier's mass is the harmonic mean over directions.", "The distance to the next band is the least at one k-point, among the states within 0.1 eV of the edge.", "Coordinates of k are in the reciprocal axes of the conventional cell.", "The remaining notes are on the crystal's structure and ground state.", "In a compound of low-spin Fe, Co or Ni without moments, the gap in r²SCAN+U can be too wide as well as too narrow."], "caution": "Some of these results are doubtful; see the notes after them.", "structure": {"cell": {"a": 5.265, "b": 7.337, "c": 5.07}, "sites": [["Co", "4a", 0, 0, 0], ["In", "4c", 0.0632, 0.25, 0.4794], ["O", "4c", 0.4516, 0.25, 0.6175], ["O", "8d", 0.1997, 0.5623, 0.6957]], "relaxed_in": "r²SCAN+U (U = 2.3 eV on Co)", "starting_structure": "a calculated one from the Materials Project"}, "values": {"electron_mass_mₑ": 1.4, "electron_masses_by_direction_mₑ": {"along b": 1.1, "along c": 1.6, "along a": 1.8}, "electron_density_of_states_mass_mₑ": 3.5, "effective_density_of_conduction_states_at_300_K_per_cm3": 1.6e+20, "conduction_bottom_at": "zone-boundary point k = (0.5, 0, 0.5)", "distance_to_the_next_conduction_band_eV": 0.0, "hole_mass_mₑ": 2.6, "hole_masses_by_direction_mₑ": {"along a": 2.5, "along c": 2.5, "along b": 2.9}, "hole_density_of_states_mass_mₑ": 4.4, "effective_density_of_valence_states_at_300_K_per_cm3": 2.3e+20, "valence_top_at": "zone-boundary point k = (0.5, 0, 0.5)", "distance_to_the_next_valence_band_eV": 0.0}, "ground_state": {"method": "r²SCAN+U", "program": "dft", "energy_above_hull_meV_per_atom": 88, "magnetic_order": "none"}, "notes_on_the_results": {"notes": ["Two bands meet at the conduction bottom, to within 5 meV.", "Two bands meet at the valence top, to within 5 meV.", "The gap of these bands, 1.77 eV, is well under HSE06's with spin–orbit coupling, 3.03, but HSE06 can overstate the gaps of such compounds, so either may be the nearer."]}, "run_times": {"this_property": ["r²SCAN+U single point with band energies, 6 runs (20 atoms, 200 k-points): from 18 s (bands at 248 k-points) to 44 s (bands at 275 k-points) on 16 vCPUs (Intel Xeon), summing to 2.8 min.", "BoltzTraP2, band interpolation and Boltzmann transport (20 atoms, 7 bands, 613 irreducible k-points): 49 s on 4 vCPUs (AMD EPYC).", "Together these used 48 vCPU-minutes."]}}